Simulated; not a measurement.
{"formula": "YRuZn", "space_group": "Pnma", "property": "optical response and colour of a metal", "method": {"name": "r²SCAN", "program": "dft", "known_error": "In our tests on 21 metals, its reflectance near 633 nm missed the measured one by 4 percentage points in the median, but by 19 to 28 in copper, TiN and AuAl₂, and in an earlier test by 38 in VN."}, "notes": ["The spectrum is that of independent particles, without local fields or spin–orbit coupling. The free electrons' damping isn't calculated, but taken as 0.1 eV. The transitions between bands are smeared by 0.1 eV, and their lifetimes, which would smooth peaks and dips, are left out.", "A reflectance is a flat surface's at normal incidence, and the colour is that of its mirror reflection in daylight. They and ε are means over polarisations. The film is free-standing and has that mean ε, and the sunlight is AM1.5G. The sphere is far smaller than the wavelength, and a value for a range is a mean over photon energy.", "The lowest plasmon is taken as the first energy at which ε₁ rises through zero with an ε₂ under 2, or under 5 if that zero is sharp. The strongest peak of energy loss can lie far higher. Over 8 eV ε₁ often grazes zero, so the plasmon can be many eV wide, and another zero could have counted. Its energy hasn't been tested against measurement."], "structure": {"cell": {"a": 6.944, "b": 4.069, "c": 7.886}, "sites": [["Y", "4c", 0.0226, 0.25, 0.1834], ["Ru", "4c", 0.274, 0.25, 0.8775], ["Zn", "4c", 0.1511, 0.25, 0.5656]], "relaxed_in": "r²SCAN", "starting_structure": "a calculated one from the Alexandria database"}, "values": {"unscreened_plasma_energy_of_free_electrons_eV": 3.07, "least_unscreened_plasma_energy_over_polarisations_eV": 2.16, "polarisation_of_plasmon_and_onset": "along c", "lowest_plasmon_eV": 12.47, "interband_onset_eV": null, "reflectance_percent": {"450 nm": 62, "550 nm": 61, "633 nm": 61, "650 nm": 62}, "permittivity_at_633_nm": {"ε1": -4.2, "ε2": 28}, "interband_ε2": {"0.5 eV": 71, "0.75 eV": 59, "1 eV": 44, "1.25 eV": 36, "1.5 eV": 33, "2 eV": 27, "3 eV": 14, "5 eV": 5.2}, "plasmonic_quality_−ε1/ε2_at_633_nm": 0.15, "colour_CIELAB": {"L*": 83, "a*": 0, "b*": 0, "C*": 1}, "sunlight_absorbed_by_an_opaque_piece_percent": 37, "daylight_through_a_10_nm_film_percent": 17, "width_of_hyperbolic_range_eV": 0.0, "absorption_of_a_small_sphere_in_water_um2_per_um3": {"400 to 700 nm": 13, "700 to 1350 nm": 4.0}, "mean_interband_ε2_from_800_to_2500_nm": 47}, "ground_state": {"method": "r²SCAN", "program": "dft", "energy_above_hull_meV_per_atom": 67, "magnetic_order": "none"}, "notes_on_the_results": {"notes": ["The free electrons' plasma energy is 3.07 eV (2.2 along a, 3.4 along b and 3.5 along c). The plasmon is given for light polarised along c, where the crystal conducts best. That polarisation's ε₁ first rises through zero at 1.13 eV, but with an ε₂ of 35 that is too damped to count as a plasmon. The lowest zero that is sharp, or has little loss, is the plasmon at 12.47 eV.", "For light polarised along c, the ε₂ of the transitions between bands is already over 1 at 0.3 eV, the lowest energy that is looked at, so no onset is given. A clear window, in which it stays under 1 just above the plasmon, is looked for only where the plasmon lies under 5 eV.", "At 633 nm, by axis, ε is −5.3 + 29i along a, −7.5 + 31i along b and 0.11 + 23i along c. Depending on the polarisation, it reflects 63% along a, 65% along b and 56% along c, a contrast of 9 points.", "The absorption of a small sphere of it in water has no strong, clear peak between 0.5 and 5 eV, but rises to 98 μm² per μm³ by 5 eV. The sphere's plasmon needs ε₁ near −3.5 and a small ε₂.", "From 0.3 eV, the lowest energy that is looked at, to 1.54 eV, ε₁ is negative for one polarisation and positive for another, and that is the widest of several such stretches. But to count as hyperbolic it has to be larger in size than ε₂ in both, and no such range is 0.05 eV wide. Within that stretch it comes nearest at 0.30 eV, where ε is 48 + 64i along a, −55 + 147i along b and −63 + 115i along c."]}, "run_times": {"this_property": ["r²SCAN single point with independent-particle optics (12 atoms, 270 k-points, 135-point k-mesh for the optics, 185 bands, k·p interpolation between the k-points): 3.8 min on 4 vCPUs (Intel Xeon)."]}}